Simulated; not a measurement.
{"material": "amorphous SiO₂/largely crystalline HfO₂ with an oxide layer of 75% Mo and 25% Gd", "family": "dipole layers between amorphous silica and largely crystalline hafnia", "design": {"dopant": "Mo", "codopant": "Gd", "share": 25}, "added_cations_1e14_per_cm2": {"Gd": 1.81, "Mo": 5.44}, "method": "Learned potentials made this structure. NEP89 quenched the two films, and PET-MAD relaxed them, and then, with every mass set to 25 u, melted the middle of the stack at 5000 K, held it at 3200 K for 4.5 ps, cooled it to 1400 K in 9 ps and then to 100 K, and relaxed it. r²SCAN in VASP at 420 eV (PAW, Γ point, dipole correction) then relaxed it for up to 12 steps, towards 0.12 eV/Å. Atoms tagged 0 stayed where the potentials put them, and those tagged 2 moved as one body. A threshold shift is the vacuum step of a blank, which is the same stack with a layer of HfO₂, less this stack's. The learned potential is poor for open 4f shells, so it melted Y in place of Gd, and only the DFT relaxation tells the two apart. There Gd is trivalent, with its 4f electrons held in the core, so their levels are left out of the gap. Our DFT code has no PAW file of Eu, Gd or Yb with 4f in the core, so VASP calculated these cells. The undoped ones are our DFT code's.", "check_against_measurements": "This method missed its check: for six elements, differences between mean shifts were 0.32 V off, where 0.25 was allowed and predicting no change gives 0.44. That supports a large change's direction, and not its size. The other quantities are unchecked. Measured with Gd alone, in other stacks: about −0.35 V from a cap of unknown dose, though +0.11 V without the gate's silicon overlayer (Caraveo-Frescas et al., Applied Physics Letters, 2012). No measured shift was compared for Mo.", "limits": "There is no silicon channel, gate metal or fixed charge, and the layer was put at the interface by hand. The potentials have no explicit long-range electrostatics. PET-MAD's energies favour large dipoles more than r²SCAN's do, so it probably exaggerates differences between layers. The slab's free faces can set its gap. The melt's height is fixed by an assumed volume for each oxide, which the added thickness mostly repeats.", "note": "This is one small glass. Its step scatters from glass to glass by 0.6 to 1.2 V, depending on the layer, so only the mean of many is a prediction. A state's shares are of its weight inside VASP's PAW spheres, and another division would give other shares.", "zero_of_the_shifts": "The blank only adds HfO₂ to HfO₂, which should shift nothing, yet its vacuum step lies 0.26 ± 0.05 V from that of the stack with no layer, for an unknown cause. So the zero of these shifts is unsure by about that much, and those from the blank were mostly more negative than the measured ones.", "threshold_shift_of_all_cells_V": {"mean": -0.372, "standard_error": 0.076, "cells": 127, "mean_from_the_stack_with_no_layer": -0.111}, "r2SCAN": {"vacuum_step_hafnia_less_silica_eV": -0.174, "slab_gap_eV": 1.525, "highest_filled_state_shares": {"O": 0.95, "Si": 0.0, "Hf": 0.05, "Mo": 0.0, "Gd": 0.0}, "lowest_empty_state_shares": {"O": 0.27, "Si": 0.02, "Hf": 0.0, "Mo": 0.71, "Gd": 0.0}, "threshold_shift_V": -0.794, "largest_force_left_eV_per_angstrom": 2.008, "dopants": {"Gd": {"effective_coordination_number": 5.46, "oxygen_bond_angstrom": 2.292, "share_of_its_oxygens_on_Si": 0.27, "share_of_its_oxygens_on_Hf": 0.64}, "Mo": {"effective_coordination_number": 3.93, "oxygen_bond_angstrom": 1.797, "share_of_its_oxygens_on_Si": 0.29, "share_of_its_oxygens_on_Hf": 0.29}}, "Si_O_Si_bridges": 42, "oxygens_on_one_Si": 12, "O_O_bonds": 0}, "structure_from_the_learned_potentials": {"cell_angstrom": [10.5, 10.5, 31.0], "elements": "O O O Si O O Si O O Si Si Si O O Si Si O Si O Si O Si Si Si O O Si O Si O O O Si Si O O Si O O Si O O Si O O O O O O O O O O Si O Si Si O O Si O O O O O O O O Si O O O O Hf Hf O O O O O O O O Hf Hf O O Hf O O O Hf O O O O Hf Hf O O O O Hf O Hf O O O Hf O Hf Hf O O O O O Hf Hf Hf O O O Hf Hf O O Hf O Hf O O O Hf O Hf O O O O Hf O Hf O O O O O O O Mo O O O O Gd O O Mo O O O Mo O O Mo Gd O Mo O O O Mo", "tags": "01101111001111000100001000001101110101111011110100001100111001111000101021211221222121121211111111222211122221221211122112212211122222112112221111111111111111111111111111111", "positions_angstrom": [[9.99, 1.163, 5.611], [6.744, 0.83, 11.17], [2.665, 8.875, 9.965], [6.334, 0.602, 7.401], [10.286, 8.163, 9.535], [7.852, 5.29, 12.658], [8.104, 3.798, 12.076], [0.513, 9.365, 11.66], [8.33, 4.993, 8.104], [7.31, 4.896, 9.368], [0.117, 1.607, 9.47], [3.632, 7.681, 9.506], [8.366, 9.36, 10.816], [0.78, 5.361, 10.468], [10.016, 8.405, 7.992], [2.273, 7.023, 7.221], [2.165, 5.665, 6.323], [7.01, 6.297, 13.636], [5.89, 4.426, 8.687], [10.462, 2.546, 6.4], [2.137, 4.033, 8.392], [7.879, 7.685, 6.178], [4.031, 3.771, 12.097], [8.198, 4.75, 6.487], [9.816, 9.944, 7.491], [5.176, 10.099, 6.849], [4.969, 8.501, 7.071], [7.59, 0.715, 6.382], [6.088, 1.58, 12.436], [6.815, 6.202, 10.222], [8.616, 7.689, 7.615], [4.802, 2.396, 11.846], [2.617, 3.174, 14.889], [9.772, 8.601, 10.987], [2.608, 6.528, 8.746], [7.9, 3.848, 10.462], [9.007, 10.452, 6.166], [2.278, 1.591, 14.7], [2.99, 4.052, 10.898], [7.809, 0.244, 10.152], [0.711, 2.858, 10.31], [3.49, 7.952, 6.626], [5.614, 6.33, 11.331], [8.158, 7.086, 14.415], [9.128, 1.188, 9.97], [1.075, 6.659, 17.735], [8.546, 9.016, 5.414], [9.532, 7.195, 11.807], [6.987, 0.029, 8.766], [0.841, 7.789, 7.27], [8.214, 6.169, 5.644], [1.482, 3.083, 6.039], [4.261, 6.982, 10.796], [10.236, 3.46, 15.645], [6.249, 7.796, 6.333], [5.566, 3.624, 7.288], [1.719, 4.051, 9.937], [6.118, 7.188, 12.63], [1.21, 0.443, 9.737], [2.477, 4.132, 6.808], [10.492, 2.224, 7.983], [7.28, 2.679, 12.838], [2.791, 7.333, 19.846], [2.793, 10.497, 12.067], [5.193, 4.9, 11.967], [5.664, 2.043, 7.601], [4.088, 3.887, 6.66], [4.992, 8.235, 8.66], [1.868, 9.968, 10.899], [6.736, 4.058, 6.24], [9.754, 3.87, 12.303], [9.41, 3.754, 6.057], [3.667, 0.448, 23.572], [9.167, 0.512, 21.453], [2.255, 5.705, 24.057], [2.749, 3.928, 19.984], [2.587, 9.184, 21.919], [8.876, 2.206, 25.537], [8.878, 9.202, 25.538], [2.463, 5.672, 21.94], [1.14, 0.455, 23.772], [6.391, 3.956, 23.772], [0.818, 9.206, 25.584], [6.611, 9.255, 20.131], [10.171, 0.454, 25.164], [10.308, 2.215, 21.784], [7.792, 7.715, 19.898], [2.256, 9.204, 24.057], [5.04, 5.7, 21.31], [8.876, 5.706, 25.539], [5.954, 8.938, 18.135], [9.036, 3.811, 21.286], [7.676, 2.214, 21.881], [5.047, 8.931, 21.33], [8.301, 5.623, 21.814], [10.354, 0.99, 19.623], [3.855, 7.303, 21.509], [6.419, 2.099, 20.121], [8.919, 7.449, 23.58], [3.626, 9.202, 25.53], [8.919, 0.45, 23.581], [0.817, 2.206, 25.585], [1.332, 2.324, 20.34], [5.037, 2.387, 21.534], [1.519, 5.758, 19.556], [6.392, 0.457, 23.772], [3.666, 3.952, 23.574], [1.138, 3.955, 23.769], [4.919, 7.455, 25.159], [0.064, 7.589, 15.502], [7.507, 9.206, 24.065], [2.254, 2.206, 24.057], [7.722, 9.324, 21.945], [6.065, 2.205, 25.585], [5.301, 0.457, 19.921], [8.164, 3.069, 19.521], [2.107, 2.45, 18.156], [4.919, 0.454, 25.157], [10.171, 3.954, 25.163], [9.1, 1.555, 18.153], [2.536, 2.219, 21.98], [1.141, 7.454, 23.771], [6.392, 7.456, 23.774], [3.941, 4.103, 21.577], [4.919, 3.954, 25.158], [6.066, 5.704, 25.586], [10.318, 0.475, 16.982], [0.466, 0.479, 15.209], [6.857, 9.07, 15.4], [7.506, 2.206, 24.064], [3.624, 2.203, 25.528], [3.626, 5.706, 25.529], [0.819, 5.704, 25.584], [10.171, 7.454, 25.163], [1.099, 5.829, 13.18], [9.027, 7.525, 21.367], [3.668, 7.45, 23.572], [2.458, 0.568, 20.077], [10.2, 9.338, 21.381], [8.916, 3.953, 23.581], [7.506, 5.706, 24.066], [6.066, 9.207, 25.585], [3.868, 0.402, 21.422], [6.816, 3.186, 16.474], [2.037, 9.158, 17.808], [5.069, 3.097, 18.778], [7.347, 0.788, 17.261], [3.757, 3.268, 16.073], [6.249, 5.405, 14.755], [7.439, 5.665, 17.431], [8.965, 8.38, 15.495], [3.114, 5.163, 17.952], [3.256, 7.309, 16.067], [9.808, 3.154, 17.177], [3.256, 3.787, 13.522], [3.617, 10.422, 14.081], [0.178, 6.993, 20.364], [1.821, 9.434, 15.121], [3.515, 3.48, 17.919], [9.141, 4.626, 15.229], [4.634, 0.075, 16.212], [9.397, 9.847, 14.549], [1.774, 7.938, 16.587], [7.838, 0.454, 19.836], [10.066, 2.186, 14.686], [7.442, 4.691, 16.059], [1.37, 9.118, 19.997], [5.595, 0.671, 13.614], [10.411, 5.588, 12.051], [8.724, 8.629, 17.153], [0.206, 4.18, 20.151], [1.288, 3.968, 15.412], [6.195, 10.0, 16.738]]}, "structure_after_r2SCAN": {"cell_angstrom": [10.5, 10.5, 31.0], "elements": "O O O Si O O Si O O Si Si Si O O Si Si O Si O Si O Si Si Si O O Si O Si O O O Si Si O O Si O O Si O O Si O O O O O O O O O O Si O Si Si O O Si O O O O O O O O Si O O O O Hf Hf O O O O O O O O Hf Hf O O Hf O O O Hf O O O O Hf Hf O O O O Hf O Hf O O O Hf O Hf Hf O O O O O Hf Hf Hf O O O Hf Hf O O Hf O Hf O O O Hf O Hf O O O O Hf O Hf O O O O O O O Mo O O O O Gd O O Mo O O O Mo O O Mo Gd O Mo O O O Mo", "tags": "01101111001111000100001000001101110101111011110100001100111001111000101021211221222121121211111111222211122221221211122112212211122222112112221111111111111111111111111111111", "positions_angstrom": [[9.99, 1.163, 5.611], [6.87, 0.921, 11.163], [2.689, 8.864, 9.995], [6.334, 0.602, 7.401], [10.29, 8.181, 9.53], [8.052, 5.392, 12.584], [8.124, 3.832, 12.067], [0.541, 9.451, 11.621], [8.33, 4.993, 8.104], [7.31, 4.896, 9.368], [0.184, 1.596, 9.463], [3.651, 7.677, 9.526], [8.383, 9.355, 10.821], [0.749, 5.348, 10.481], [10.016, 8.405, 7.992], [2.273, 7.023, 7.221], [2.165, 5.665, 6.323], [7.271, 6.445, 13.608], [5.89, 4.426, 8.687], [10.462, 2.546, 6.4], [2.137, 4.033, 8.392], [7.879, 7.685, 6.178], [4.092, 3.753, 12.056], [8.198, 4.75, 6.487], [9.816, 9.944, 7.491], [5.176, 10.099, 6.849], [4.969, 8.501, 7.071], [7.59, 0.715, 6.382], [6.128, 1.602, 12.419], [6.856, 6.227, 10.205], [8.616, 7.689, 7.615], [4.822, 2.352, 11.793], [2.828, 3.226, 14.912], [9.814, 8.637, 10.992], [2.608, 6.528, 8.746], [7.875, 3.843, 10.458], [9.007, 10.452, 6.166], [2.441, 1.646, 14.758], [3.018, 4.096, 10.893], [7.855, 0.242, 10.137], [0.764, 2.846, 10.311], [3.49, 7.952, 6.626], [5.664, 6.311, 11.333], [8.322, 7.45, 14.234], [9.204, 1.126, 9.922], [1.573, 6.855, 17.74], [8.546, 9.016, 5.414], [9.662, 7.235, 11.805], [6.987, 0.029, 8.766], [0.841, 7.789, 7.27], [8.214, 6.169, 5.644], [1.482, 3.083, 6.039], [4.306, 6.971, 10.801], [10.417, 3.706, 15.39], [6.249, 7.796, 6.333], [5.566, 3.624, 7.288], [1.728, 4.078, 9.95], [6.169, 7.138, 12.65], [1.32, 0.467, 9.709], [2.477, 4.132, 6.808], [10.492, 2.224, 7.983], [7.24, 2.778, 12.875], [3.077, 7.962, 19.838], [2.878, 10.466, 12.106], [5.289, 4.843, 11.89], [5.664, 2.043, 7.601], [4.088, 3.887, 6.66], [4.992, 8.235, 8.66], [1.94, 10.002, 10.916], [6.736, 4.058, 6.24], [9.78, 3.798, 12.23], [9.41, 3.754, 6.057], [3.987, 1.042, 23.548], [9.484, 1.113, 21.443], [2.575, 6.298, 24.033], [3.07, 4.582, 19.928], [2.895, 9.811, 21.899], [9.196, 2.8, 25.512], [9.198, 9.796, 25.514], [2.733, 6.276, 21.889], [1.46, 1.049, 23.748], [6.711, 4.55, 23.748], [1.138, 9.8, 25.56], [6.915, 9.848, 20.207], [10.492, 1.048, 25.14], [10.629, 2.792, 21.771], [8.024, 8.263, 19.957], [2.576, 9.798, 24.033], [5.307, 6.309, 21.306], [9.197, 6.3, 25.515], [6.118, 9.546, 18.297], [9.341, 4.39, 21.326], [8.008, 2.78, 21.889], [5.365, 9.484, 21.386], [8.629, 6.213, 21.831], [10.633, 1.607, 19.598], [4.147, 7.918, 21.5], [6.714, 2.688, 20.154], [9.239, 8.043, 23.555], [3.946, 9.796, 25.506], [9.24, 1.044, 23.557], [1.137, 2.799, 25.561], [1.628, 2.944, 20.294], [5.382, 3.054, 21.562], [1.815, 6.363, 19.734], [6.712, 1.051, 23.747], [3.986, 4.546, 23.55], [1.458, 4.548, 23.745], [5.239, 8.048, 25.134], [0.164, 7.736, 15.724], [7.827, 9.8, 24.04], [2.574, 2.8, 24.032], [8.042, 9.943, 21.944], [6.385, 2.799, 25.561], [5.638, 1.035, 20.078], [8.48, 3.638, 19.56], [2.165, 3.208, 18.171], [5.239, 1.048, 25.133], [10.492, 4.548, 25.139], [9.272, 2.075, 18.17], [2.857, 2.834, 21.934], [1.461, 8.048, 23.747], [6.712, 8.05, 23.749], [4.237, 4.696, 21.556], [5.239, 4.548, 25.134], [6.386, 6.298, 25.562], [10.472, 1.06, 16.988], [0.526, 0.682, 15.214], [7.011, 9.209, 15.639], [7.826, 2.8, 24.039], [3.944, 2.797, 25.503], [3.946, 6.3, 25.504], [1.139, 6.297, 25.559], [10.491, 8.048, 25.139], [1.155, 5.752, 13.145], [9.315, 8.121, 21.375], [3.988, 8.044, 23.548], [2.798, 1.21, 20.026], [10.493, 9.932, 21.389], [9.236, 4.547, 23.557], [7.826, 6.299, 24.041], [6.386, 9.801, 25.561], [4.142, 1.006, 21.442], [7.111, 4.047, 17.156], [2.062, 9.492, 17.696], [5.265, 3.429, 18.831], [7.561, 1.252, 17.202], [3.968, 3.393, 16.068], [6.743, 5.454, 14.81], [8.264, 6.654, 16.915], [9.031, 8.534, 15.752], [3.83, 5.624, 17.686], [3.482, 7.904, 15.795], [9.631, 3.695, 16.861], [3.407, 3.8, 13.512], [3.731, 10.34, 14.199], [0.426, 7.608, 20.325], [1.723, 9.6, 15.053], [3.802, 3.931, 17.869], [9.453, 4.89, 14.75], [4.833, 0.406, 16.231], [9.484, 9.956, 14.742], [1.942, 8.193, 16.534], [8.142, 1.037, 19.797], [10.251, 2.374, 14.523], [8.044, 5.095, 16.139], [1.635, 9.763, 19.956], [5.68, 0.658, 13.593], [10.384, 5.565, 12.095], [9.008, 9.145, 17.33], [0.51, 4.796, 20.242], [1.512, 4.07, 15.384], [6.408, 10.411, 16.795]]}, "run_times": ["melt and quench of 2 cells with the learned potential PET-MAD, 64 runs (173 atoms): 2,677 to 6,083 s each on 4 vCPUs (AMD EPYC, Intel Xeon).", "r²SCAN relaxation in VASP, 128 runs (173 atoms): 1,698 to 10,120 s each on 16 vCPUs (AMD EPYC, Intel Xeon).", "HSE06 single point in VASP, 4 runs (173 atoms): 1,449 to 2,208 s each on 16 vCPUs (AMD EPYC, Intel Xeon)."]}